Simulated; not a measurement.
{"formula": "TlAcTe2", "space_group": "R-3m", "property": "band gap", "method": {"name": "HSE06, without phonons or spin–orbit coupling, but for the values that name the coupling", "program": "dft", "known_error": "In our tests on 150 semiconductors to which it gave 1 to 4 eV, HSE06 missed the measured gap by 0.3 eV on average, and was up to about 1 eV too narrow in ionic ones."}, "notes": ["The change that spin–orbit coupling makes to the gap is from HSE06 made self-consistent with it.", "In our tests on 16 gaps under 4 eV, HSE06 with the coupling was 0.2 eV narrower than measured on average, and it can be 1 eV narrower in an ionic crystal.", "Coordinates of k are in the reciprocal axes of the conventional cell."], "values": {"band_gap_eV": 1.71, "gap_type": "indirect", "valence_top_at": "zone-boundary point k = (0, 0, 1.5)", "conduction_bottom_at": "zone-boundary point k = (0, 0.5, 1)", "least_direct_gap_eV": 2.25, "least_direct_gap_at": "zone-boundary point k = (0, 0, 1.5)", "band_gap_with_spin_orbit_eV": 1.6, "least_direct_gap_with_spin_orbit_eV": 1.97}, "structure": {"cell": {"a": 4.782, "c": 24.068}, "sites": [["Tl", "3a", 0, 0, 0], ["Ac", "3b", 0, 0, 0.5], ["Te", "6c", 0, 0, 0.2443]], "relaxed_in": "r²SCAN+rVV10", "starting_structure": "a calculated one from the Alexandria database"}, "ground_state": {"method": "r²SCAN+rVV10", "program": "dft", "energy_above_hull_meV_per_atom": 23, "band_gap_eV": 1.49, "band_gap_with_spin_orbit_eV": 1.39, "magnetic_order": "none"}, "run_times": {"this_property": ["HSE06 single point with band energies, 2 runs (4 atoms): 12 s (36 k-points, bands at 1 k-point) and 26 s (108 k-points, bands at 2 k-points) on 16 vCPUs.", "HSE06+SOC single point with band energies (4 atoms, 36 k-points, bands at 1 k-point): 2.3 min on 32 vCPUs (Intel Xeon).", "Together these used 85 vCPU-minutes."]}}